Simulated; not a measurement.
{"material": "Al₀.₆₈₇₅Ga₀.₃₁₂₅N/Al₀.₀₆₂₅Ga₀.₉₃₇₅N on GaN(0001)", "family": "junctions of wurtzite nitrides and oxides", "design": {"substrate": "GaN", "face": "0001", "first": "Al0.6875Ga0.3125N", "second": "Al0.0625Ga0.9375N"}, "junction": "Al₀.₆₈₇₅Ga₀.₃₁₂₅N/Al₀.₀₆₂₅Ga₀.₉₃₇₅N on GaN(0001)", "substrate": "GaN", "face": "0001", "method": "VASP. Each layer is strained to the substrate's lattice and relaxed in r²SCAN+rVV10. Its band edges are HSE06's, plus the shift that spin–orbit coupling gives the valence edge in r²SCAN. A superlattice of the two, relaxed in r²SCAN, lines them up. An alloy's conduction edge is the centre of its lowest unfolded valley.", "check_against_measurements": {"summary": "Against ten measured wurtzite junctions, all with GaN or ZnO as one side, changes in the barrier for holes were worse than predicting none. That comes from ScAlN on GaN, which missed a second-hand value (Jin et al., 2020, as quoted by Lonergan et al., 2026) by 0.79 eV. Our DFT code gives the same barrier within 0.01, and the cause is unchecked. Scandium was left out of these rules after that was seen. The other nine missed by 0.07 on average, where their measured barriers average only 0.11 and none is over 0.25, so they miss the bar too. Of four barriers for electrons, two came out at about half the measured value, and one at over twice it. Larger barriers are unchecked, and the gaps weren't scored.", "properties": {"barrier for electrons": {"bar": "missed, with only four measured junctions against the six needed, which were 0.18 eV off on barriers that average 0.33", "least_change_taken_as_resolved": "0.35 eV"}, "barrier for holes": {"bar": "missed, with an error in a change of 0.25 eV, or 0.09 without one junction with scandium, where predicting no change has 0.17 and the bar is half of that", "least_change_taken_as_resolved": "0.35 eV"}}, "failed": {"barrier for holes, counting one junction with scandium, which was then left out of the family": "an error in a change of 0.25 eV, against a bar of 0.09 and 0.17 for predicting no change"}}, "limits": "The atoms are at rest and the interfaces abrupt. Each layer is taken as coherent and uniform, whether or not it could be grown so. This method's gaps are mostly too small, by up to about 0.3 eV in cubic III–V compounds, 0.5 in cubic II–VI ones and 0.9 in ZnO, so it can close a narrow gap that is really open. On this polar face the layers' polarisation gives them fields. The barriers are the steps at the interfaces, without those. An alloy's small cell can split its top valence bands without any strain, which lifts its valence edge. The small cell also mixes the valleys, so the conduction edge can lie 0.3 eV above the cell's lowest level, and is then uncertain by about 0.1. The line-up is the mean over two cuts of the alloy's cell, of which the first is shown.", "definition": "A barrier is the step in energy that a carrier meets in passing from the first layer into the second, as the mean of the superlattice's two interfaces. For electrons it is the second layer's conduction edge less the first's, and for holes the first layer's valence edge less the second's.", "barriers_eV": {"HSE06": {"electrons": -0.744, "holes": -0.356}, "HSE06 with spin–orbit coupling": {"electrons": -0.744, "holes": -0.357}}, "alignment_as_calculated": "of type I, with both carriers in the second layer", "fields_along_0001_in_the_superlattices_layers_MV_per_cm": [3.2, -3.3], "first_layer": {"material": "Al0.6875Ga0.3125N", "cell": "one special quasirandom structure of 32 atoms", "unstrained_a_by_Vegards_law_A": 3.127, "mean_strain_in_plane_percent": 1.76, "strain_along_growth_axis_percent": -0.78, "mean_tensile_stress_in_plane_GPa": 8.1, "mean_bond_lengths_A": {"Al–N": 1.91, "Ga–N": 1.959}, "band_gap_eV": {"HSE06": 4.448, "HSE06 with spin–orbit coupling": 4.447}, "HSE06_valleys_above_conduction_edge_eV": {"Γ": [0.0], "U": [1.41, 1.42, 1.42], "K": [1.91], "M": [2.0, 2.0, 2.01]}, "r2SCAN_splitting_of_top_two_valence_bands_by_strain_and_the_cells_low_symmetry_eV": 0.173, "structure_before_relaxing": {"cell_A": [[6.364, 0.0, 0.0], [-3.182, 5.511, 0.0], [0.0, 0.0, 9.967]], "symbols": ["Al", "N", "Al", "N", "Al", "N", "Ga", "N", "Al", "N", "Al", "N", "Al", "N", "Ga", "N", "Al", "N", "Ga", "N", "Al", "N", "Ga", "N", "Ga", "N", "Al", "N", "Al", "N", "Al", "N"], "positions_A": [[0.0, 1.837, 1.246], [0.0, 1.837, 3.115], [1.591, 0.919, 3.738], [1.591, 0.919, 0.623], [0.0, 1.837, 6.229], [0.0, 1.837, 8.098], [1.591, 0.919, 8.721], [1.591, 0.919, 5.607], [-1.591, 4.593, 1.246], [-1.591, 4.593, 3.115], [0.0, 3.674, 3.738], [0.0, 3.674, 0.623], [-1.591, 4.593, 6.229], [-1.591, 4.593, 8.098], [0.0, 3.674, 8.721], [0.0, 3.674, 5.607], [3.182, 1.837, 1.246], [3.182, 1.837, 3.115], [4.773, 0.919, 3.738], [4.773, 0.919, 0.623], [3.182, 1.837, 6.229], [3.182, 1.837, 8.098], [4.773, 0.919, 8.721], [4.773, 0.919, 5.607], [1.591, 4.593, 1.246], [1.591, 4.593, 3.115], [3.182, 3.674, 3.738], [3.182, 3.674, 0.623], [1.591, 4.593, 6.229], [1.591, 4.593, 8.098], [3.182, 3.674, 8.721], [3.182, 3.674, 5.607]]}, "structure_after_relaxing": {"cell_A": [[6.364, 0.0, 0.0], [-3.182, 5.511, 0.0], [0.0, 0.0, 9.993]], "symbols": ["Al", "N", "Al", "N", "Al", "N", "Ga", "N", "Al", "N", "Al", "N", "Al", "N", "Ga", "N", "Al", "N", "Ga", "N", "Al", "N", "Ga", "N", "Ga", "N", "Al", "N", "Al", "N", "Al", "N"], "positions_A": [[0.004, 1.838, 1.248], [0.035, 1.859, 3.147], [1.593, 0.918, 3.724], [1.591, 0.915, 0.702], [0.007, 1.839, 6.196], [0.006, 1.837, 8.085], [1.591, 0.915, 8.723], [1.594, 0.917, 5.628], [-1.595, 4.59, 1.248], [-1.594, 4.591, 3.158], [-0.006, 3.674, 3.734], [-0.038, 3.655, 0.682], [-1.594, 4.593, 6.197], [-1.627, 4.575, 8.096], [-0.005, 3.675, 8.713], [-0.002, 3.676, 5.637], [3.179, 1.844, 1.236], [3.146, 1.863, 3.136], [4.77, 0.925, 3.737], [4.774, 0.959, 0.686], [3.175, 1.842, 6.21], [3.176, 1.878, 8.107], [4.773, 0.921, 8.711], [4.77, 0.919, 5.693], [1.598, 4.586, 1.238], [1.593, 4.552, 3.193], [3.187, 3.672, 3.738], [3.223, 3.655, 0.626], [1.593, 4.585, 6.208], [1.626, 4.57, 8.112], [3.186, 3.674, 8.714], [3.184, 3.672, 5.634]]}}, "second_layer": {"material": "Al0.0625Ga0.9375N", "cell": "one special quasirandom structure of 32 atoms", "unstrained_a_by_Vegards_law_A": 3.177, "mean_strain_in_plane_percent": 0.16, "strain_along_growth_axis_percent": -0.05, "mean_tensile_stress_in_plane_GPa": 0.8, "mean_bond_lengths_A": {"Al–N": 1.897, "Ga–N": 1.948}, "band_gap_eV": {"HSE06": 3.349, "HSE06 with spin–orbit coupling": 3.346}, "HSE06_valleys_above_conduction_edge_eV": {"Γ": [0.0], "U": [2.1, 2.1, 2.1], "K": [2.98], "M": [3.01, 3.01, 3.01]}, "r2SCAN_splitting_of_top_two_valence_bands_by_strain_and_the_cells_low_symmetry_eV": 0.004, "structure_before_relaxing": {"cell_A": [[6.364, 0.0, 0.0], [-3.182, 5.511, 0.0], [0.0, 0.0, 10.326]], "symbols": ["Al", "N", "Ga", "N", "Ga", "N", "Ga", "N", "Ga", "N", "Ga", "N", "Ga", "N", "Ga", "N", "Ga", "N", "Ga", "N", "Ga", "N", "Ga", "N", "Ga", "N", "Ga", "N", "Ga", "N", "Ga", "N"], "positions_A": [[0.0, 1.837, 1.291], [0.0, 1.837, 3.227], [1.591, 0.919, 3.872], [1.591, 0.919, 0.645], [0.0, 1.837, 6.454], [0.0, 1.837, 8.39], [1.591, 0.919, 9.035], [1.591, 0.919, 5.809], [-1.591, 4.593, 1.291], [-1.591, 4.593, 3.227], [0.0, 3.674, 3.872], [0.0, 3.674, 0.645], [-1.591, 4.593, 6.454], [-1.591, 4.593, 8.39], [0.0, 3.674, 9.035], [0.0, 3.674, 5.809], [3.182, 1.837, 1.291], [3.182, 1.837, 3.227], [4.773, 0.919, 3.872], [4.773, 0.919, 0.645], [3.182, 1.837, 6.454], [3.182, 1.837, 8.39], [4.773, 0.919, 9.035], [4.773, 0.919, 5.809], [1.591, 4.593, 1.291], [1.591, 4.593, 3.227], [3.182, 3.674, 3.872], [3.182, 3.674, 0.645], [1.591, 4.593, 6.454], [1.591, 4.593, 8.39], [3.182, 3.674, 9.035], [3.182, 3.674, 5.809]]}, "structure_after_relaxing": {"cell_A": [[6.364, 0.0, 0.0], [-3.182, 5.511, 0.0], [0.0, 0.0, 10.33]], "symbols": ["Al", "N", "Ga", "N", "Ga", "N", "Ga", "N", "Ga", "N", "Ga", "N", "Ga", "N", "Ga", "N", "Ga", "N", "Ga", "N", "Ga", "N", "Ga", "N", "Ga", "N", "Ga", "N", "Ga", "N", "Ga", "N"], "positions_A": [[-0.0, 1.837, 1.282], [-0.0, 1.837, 3.179], [1.585, 0.922, 3.859], [1.556, 0.939, 0.671], [0.0, 1.837, 6.452], [-0.0, 1.837, 8.399], [1.588, 0.92, 9.043], [1.589, 0.92, 5.811], [-1.59, 4.594, 1.284], [-1.591, 4.593, 3.234], [-0.0, 3.667, 3.859], [0.0, 3.634, 0.671], [-1.589, 4.594, 6.45], [-1.588, 4.594, 8.404], [-0.0, 3.671, 9.043], [-0.0, 3.672, 5.811], [3.182, 1.836, 1.284], [3.182, 1.837, 3.234], [4.779, 0.922, 3.859], [4.808, 0.939, 0.671], [3.182, 1.835, 6.45], [3.182, 1.834, 8.404], [4.776, 0.92, 9.043], [4.775, 0.92, 5.811], [1.59, 4.594, 1.284], [1.591, 4.593, 3.234], [3.182, 3.674, 3.868], [3.182, 3.674, 0.65], [1.589, 4.594, 6.45], [1.588, 4.594, 8.404], [3.182, 3.674, 9.033], [3.182, 3.674, 5.82]]}}, "superlattice_before_relaxing": {"cell_A": [[6.364, 0.0, 0.0], [-3.182, 5.511, 0.0], [0.0, 0.0, 30.485]], "symbols": ["Al", "N", "Al", "N", "Al", "N", "Ga", "N", "Al", "N", "Al", "N", "Al", "N", "Ga", "N", "Al", "N", "Ga", "N", "Al", "N", "Ga", "N", "Ga", "N", "Al", "N", "Al", "N", "Al", "N", "Al", "N", "Al", "N", "Al", "N", "Al", "N", "Al", "N", "Ga", "N", "Ga", "N", "Al", "N", "Al", "N", "Ga", "N", "Ga", "N", "Ga", "N", "Ga", "N", "Ga", "N", "Ga", "N", "Ga", "N", "Ga", "N", "Ga", "N", "Ga", "N", "Ga", "N", "Ga", "N", "Ga", "N", "Ga", "N", "Ga", "N", "Al", "N", "Ga", "N", "Ga", "N", "Ga", "N", "Ga", "N", "Ga", "N", "Ga", "N", "Ga", "N"], "positions_A": [[0.004, 1.838, 1.248], [0.035, 1.859, 3.147], [1.593, 0.918, 3.724], [1.591, 0.915, 0.702], [0.007, 1.839, 6.196], [0.006, 1.837, 8.085], [1.591, 0.915, 8.723], [1.594, 0.917, 5.628], [-1.595, 4.59, 1.248], [-1.594, 4.591, 3.158], [-0.006, 3.674, 3.734], [-0.038, 3.655, 0.682], [-1.594, 4.593, 6.197], [-1.627, 4.575, 8.096], [-0.005, 3.675, 8.713], [-0.002, 3.676, 5.637], [3.179, 1.844, 1.236], [3.146, 1.863, 3.136], [4.77, 0.925, 3.737], [4.774, 0.959, 0.686], [3.175, 1.842, 6.21], [3.176, 1.878, 8.107], [4.773, 0.921, 8.711], [4.77, 0.919, 5.693], [1.598, 4.586, 1.238], [1.593, 4.552, 3.193], [3.187, 3.672, 3.738], [3.223, 3.655, 0.626], [1.593, 4.585, 6.208], [1.626, 4.57, 8.112], [3.186, 3.674, 8.714], [3.184, 3.672, 5.634], [0.004, 1.838, 11.241], [0.035, 1.859, 13.14], [1.593, 0.918, 13.717], [1.591, 0.915, 10.695], [-1.595, 4.59, 11.241], [-1.594, 4.591, 13.151], [-0.006, 3.674, 13.727], [-0.038, 3.655, 10.675], [3.179, 1.844, 11.229], [3.146, 1.863, 13.129], [4.77, 0.925, 13.73], [4.774, 0.959, 10.679], [1.598, 4.586, 11.231], [1.593, 4.552, 13.186], [3.187, 3.672, 13.731], [3.223, 3.655, 10.619], [-0.0, 1.837, 16.271], [-0.0, 1.837, 18.168], [1.585, 0.922, 18.849], [1.556, 0.939, 15.66], [0.0, 1.837, 21.441], [-0.0, 1.837, 23.388], [1.588, 0.92, 24.033], [1.589, 0.92, 20.801], [-1.59, 4.594, 16.274], [-1.591, 4.593, 18.224], [-0.0, 3.667, 18.849], [-0.0, 3.634, 15.66], [-1.589, 4.594, 21.44], [-1.588, 4.594, 23.394], [-0.0, 3.671, 24.033], [-0.0, 3.672, 20.801], [3.182, 1.836, 16.274], [3.182, 1.837, 18.224], [4.779, 0.922, 18.849], [4.808, 0.939, 15.66], [3.182, 1.835, 21.44], [3.182, 1.834, 23.394], [4.776, 0.92, 24.033], [4.775, 0.92, 20.801], [1.59, 4.594, 16.274], [1.591, 4.593, 18.224], [3.182, 3.674, 18.858], [3.182, 3.674, 15.64], [1.589, 4.594, 21.44], [1.588, 4.594, 23.394], [3.182, 3.674, 24.023], [3.182, 3.674, 20.81], [-0.0, 1.837, 26.602], [-0.0, 1.837, 28.499], [1.585, 0.922, 29.179], [1.556, 0.939, 25.991], [-1.59, 4.594, 26.604], [-1.591, 4.593, 28.554], [-0.0, 3.667, 29.179], [-0.0, 3.634, 25.991], [3.182, 1.836, 26.604], [3.182, 1.837, 28.554], [4.779, 0.922, 29.179], [4.808, 0.939, 25.991], [1.59, 4.594, 26.604], [1.591, 4.593, 28.554], [3.182, 3.674, 29.188], [3.182, 3.674, 25.97]]}, "superlattice_after_relaxing": {"cell_A": [[6.364, 0.0, 0.0], [-3.182, 5.511, 0.0], [0.0, 0.0, 30.485]], "symbols": ["Al", "N", "Al", "N", "Al", "N", "Ga", "N", "Al", "N", "Al", "N", "Al", "N", "Ga", "N", "Al", "N", "Ga", "N", "Al", "N", "Ga", "N", "Ga", "N", "Al", "N", "Al", "N", "Al", "N", "Al", "N", "Al", "N", "Al", "N", "Al", "N", "Al", "N", "Ga", "N", "Ga", "N", "Al", "N", "Al", "N", "Ga", "N", "Ga", "N", "Ga", "N", "Ga", "N", "Ga", "N", "Ga", "N", "Ga", "N", "Ga", "N", "Ga", "N", "Ga", "N", "Ga", "N", "Ga", "N", "Ga", "N", "Ga", "N", "Ga", "N", "Al", "N", "Ga", "N", "Ga", "N", "Ga", "N", "Ga", "N", "Ga", "N", "Ga", "N", "Ga", "N"], "positions_A": [[0.004, 1.838, 1.245], [0.036, 1.859, 3.139], [1.592, 0.918, 3.727], [1.588, 0.917, 0.679], [0.007, 1.839, 6.202], [0.005, 1.836, 8.084], [1.591, 0.915, 8.73], [1.593, 0.917, 5.624], [-1.591, 4.594, 1.246], [-1.59, 4.593, 3.151], [-0.006, 3.673, 3.74], [-0.039, 3.651, 0.659], [-1.595, 4.592, 6.199], [-1.628, 4.575, 8.093], [-0.006, 3.675, 8.718], [-0.003, 3.675, 5.635], [3.178, 1.838, 1.238], [3.145, 1.858, 3.131], [4.77, 0.925, 3.742], [4.776, 0.961, 0.667], [3.174, 1.842, 6.213], [3.176, 1.878, 8.104], [4.772, 0.921, 8.717], [4.77, 0.919, 5.692], [1.589, 4.589, 1.24], [1.59, 4.553, 3.189], [3.187, 3.671, 3.734], [3.22, 3.654, 0.664], [1.594, 4.584, 6.212], [1.626, 4.569, 8.109], [3.186, 3.673, 8.719], [3.183, 3.672, 5.626], [0.004, 1.838, 11.245], [0.037, 1.86, 13.133], [1.589, 0.921, 13.727], [1.592, 0.915, 10.694], [-1.595, 4.591, 11.249], [-1.592, 4.593, 13.154], [-0.006, 3.669, 13.738], [-0.038, 3.655, 10.673], [3.179, 1.843, 11.239], [3.146, 1.86, 13.134], [4.775, 0.928, 13.741], [4.773, 0.959, 10.678], [1.596, 4.587, 11.242], [1.591, 4.553, 13.191], [3.188, 3.672, 13.734], [3.222, 3.655, 10.621], [0.007, 1.84, 16.263], [0.005, 1.839, 18.166], [1.586, 0.922, 18.842], [1.555, 0.939, 15.628], [-0.0, 1.837, 21.435], [-0.0, 1.837, 23.392], [1.589, 0.921, 24.031], [1.589, 0.919, 20.803], [-1.59, 4.595, 16.259], [-1.59, 4.594, 18.219], [0.001, 3.668, 18.839], [-0.004, 3.632, 15.635], [-1.588, 4.594, 21.437], [-1.588, 4.594, 23.4], [0.001, 3.671, 24.034], [0.0, 3.672, 20.801], [3.174, 1.838, 16.269], [3.18, 1.839, 18.224], [4.781, 0.922, 18.831], [4.807, 0.941, 15.691], [3.184, 1.835, 21.433], [3.183, 1.834, 23.398], [4.776, 0.92, 24.034], [4.776, 0.92, 20.796], [1.589, 4.586, 16.263], [1.592, 4.59, 18.221], [3.183, 3.675, 18.851], [3.185, 3.672, 15.62], [1.589, 4.595, 21.433], [1.588, 4.595, 23.398], [3.182, 3.674, 24.021], [3.183, 3.675, 20.812], [0.001, 1.836, 26.604], [0.002, 1.835, 28.507], [1.585, 0.921, 29.19], [1.555, 0.94, 25.996], [-1.59, 4.595, 26.603], [-1.59, 4.596, 28.559], [-0.004, 3.665, 29.182], [0.001, 3.633, 26.001], [3.181, 1.835, 26.605], [3.181, 1.835, 28.563], [4.78, 0.926, 29.186], [4.809, 0.939, 26.001], [1.59, 4.594, 26.61], [1.591, 4.593, 28.572], [3.187, 3.673, 29.191], [3.181, 3.674, 25.978]]}, "run_times": ["r²SCAN+rVV10 relaxation of a strained layer in VASP, 2 runs (32 atoms): 817 to 1,335 s each on 16 vCPUs (AMD EPYC, Intel Xeon).", "r²SCAN and HSE06 levels of a strained layer in VASP, 2 runs (32 atoms): 1,006 to 3,605 s each on 16 vCPUs (AMD EPYC, Intel Xeon).", "r²SCAN levels of a strained layer, without and with spin–orbit coupling, in VASP, 2 runs (32 atoms): 559 to 864 s each on 16 vCPUs (Intel Xeon).", "r²SCAN relaxation of the superlattice in VASP, 2 runs (96 atoms): 1,026 to 1,649 s each on 60 vCPUs (AMD EPYC, Intel Xeon)."]}